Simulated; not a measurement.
{"formula": "Y(NH3)(BH4)3", "space_group": "Cmc2_1", "property": "lattice thermal conductivity", "of": {"temperature_K": 300}, "method": {"name": "harmonic phonons by finite displacements in r²SCAN+rVV10", "program": "Our DFT code for the forces and phonopy 4.13 for the interpolation, with our own scripts for the force constants and sums", "known_error": "In our tests of r²SCAN, 11 of 136 crystals with a measured structure had an imaginary mode, and in 7 crystals whose lowest mode was at 20i to 73i cm⁻¹, VASP's lay within 9 cm⁻¹ of it."}, "notes": ["The remaining notes are on the crystal's structure and ground state.", "The gap in r²SCAN+rVV10 is typically 20 to 30% too narrow, by our tests."], "caution": "Some of these results are doubtful; see the notes after them.", "structure": {"cell": {"a": 7.768, "b": 7.661, "c": 11.564}, "sites": [["N", "4a", 0, 0.2343, -0.0099], ["H", "4a", 0, 0.0854, 0.3421], ["H", "4a", 0, 0.1031, 0.9744], ["H", "4a", 0, 0.1653, 0.5079], ["H", "8b", 0.1052, 0.283, 0.9486], ["H", "8b", 0.1272, 0.2993, 0.3842], ["H", "8b", 0.1276, 0.0266, 0.1714], ["H", "8b", 0.1488, 0.4858, 0.5927], ["H", "8b", 0.1642, 0.4769, 0.7688], ["H", "8b", 0.2065, 0.2673, 0.674], ["Y", "4a", 0, 0.2939, 0.1988], ["B", "4a", 0, 0.21, 0.4087], ["B", "8b", 0.2231, 0.4259, 0.6766]], "relaxed_in": "r²SCAN+rVV10", "starting_structure": "a calculated one from the Materials Project"}, "values": {"conductivity_W_per_m_K": null}, "ground_state": {"method": "r²SCAN+rVV10", "program": "our DFT code", "energy_above_hull_meV_per_atom": 8, "magnetic_order": "none"}, "notes_on_the_results": {"notes": ["No conductivity was calculated, since the Boltzmann equation needs every phonon to be real.", "There are imaginary modes at 4 of the 6 wavevectors that were calculated. The lowest calculated mode is 77i cm⁻¹ at Γ. It has 81% of its kinetic energy on H. H moves furthest. So the crystal would distort at 0 K, unless zero-point motion prevents it. Heat can make such a structure stable, which harmonic phonons can't show."]}, "run_times": {"this_property": ["Our DFT code, r²SCAN+rVV10 single point, 286 runs: from 7 s (40 atoms, 64 k-points) to 25 s (80 atoms, 32 k-points) on 16 vCPUs (AMD EPYC), summing to 76 min.", "Our DFT code, r²SCAN DFPT permittivity and Born charges with their ground state (40 atoms, 36 k-points, further k-points of its own for the field's response): 16 s on 16 vCPUs (AMD EPYC).", "phonopy, phonon spectrum and thermal properties from given force constants (40 atoms): 11 s on 4 vCPUs (AMD EPYC).", "phonopy, phonon density of states from given force constants (40 atoms): 4 s on 4 vCPUs (AMD EPYC).", "Together these used 20 vCPU-hours."]}}